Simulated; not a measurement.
{"formula": "Sc4HfN4", "space_group": "I4/m", "property": "relaxed structure and formation energy", "method": {"name": "r²SCAN", "program": "dft", "known_error": "On compounds other than oxides and halides in our tests, it missed measured formation enthalpies by 0.06 eV per atom and volumes by 1.6% on average. Its competing phases and elements may have used any of our builds. Put on one zero, their energies agreed within 0.13 meV per atom in nine of ten, but about one magnetic run in fifty ended in another state."}, "notes": ["A learned potential took the relaxation's first steps, and DFT finished it. No distortion of lower symmetry was looked for, except any that an order of spins or orbitals brings, so the crystal may be unstable against one.", "The values with spin–orbit coupling rest on a further run, with no atom moved. All the others leave it out.", "The hull is built from a list of measured and predicted phases of these elements, in the same method. Most of those were relaxed by a learned potential and then loosely by DFT, which in a few left the potential's cell as it was.", "In our tests the cohesive energies of 22 transition metals missed by 0.4 eV per atom on average, and a compound carries its elements' errors in proportion.", "The states at the Fermi level are averaged over about 0.1 eV.", "The formation energy is relative to hcp Sc (ferromagnetic in r²SCAN, unlike the real metal; the moments lower that metal by about 40 meV per Sc atom), hcp Hf and N₂ molecules.", "Our list of phases has no other structure of this formula, so none was compared."], "values": {"formation_energy_eV_per_atom": -1.896, "energy_above_hull_meV_per_atom": 58, "cohesive_energy_eV_per_atom": 6.52, "band_gap_eV": 0.0, "states_at_fermi_level_per_eV_per_atom": 0.26, "unenhanced_sommerfeld_coefficient_mJ_per_K2_per_mol_of_atoms": 0.62, "density_g_per_cm3": 5.97, "volume_Å3_per_atom": 12.81, "magnetic_order": "none", "formation_energy_with_spin_orbit_eV_per_atom": -1.896, "band_gap_with_spin_orbit_eV": 0.0, "states_at_fermi_level_with_spin_orbit_per_eV_per_atom": 0.26, "dimensions_of_bonding": 3, "is_polar": false, "nearest_neighbours_Å": {"Sc–N": 2.15, "Hf–N": 2.22}, "neighbours": {"Sc": "5 N at 2.15 to 2.34 Å, 9 Sc at 3.10 to 3.35 Å and 3 Hf (1 at 3.11 and 2 at 3.27 Å)", "Hf": "4 N at 2.22 Å and 12 Sc (4 at 3.11 and 8 at 3.27 Å)", "N": "5 Sc at 2.15 to 2.34 Å and 1 Hf at 2.22 Å"}, "lowest_mixture_of_other_formulas": [{"formula": "Sc5HfN6", "space_group": "C2/m", "share_of_atoms": 0.51, "formation_energy_eV_per_atom": -2.196, "structure_is_from": "Alexandria"}, {"formula": "Sc6N5", "space_group": "C2/m", "share_of_atoms": 0.417, "formation_energy_eV_per_atom": -2.002, "structure_is_from": "Alexandria"}, {"formula": "ScHf15", "space_group": "P-6m2", "share_of_atoms": 0.073, "formation_energy_eV_per_atom": -0.004, "structure_is_by_analogy": true}], "energy_above_that_mixture_meV_per_atom": 58}, "structure": {"cell": {"a": 7.157, "c": 4.5}, "sites": [["Sc", "8h", 0.1875, 0.3914, 0], ["Hf", "2a", 0, 0, 0], ["N", "8h", 0.0972, 0.7061, 0]], "relaxed_in": "r²SCAN", "before_relaxation": {"source": "a calculated one from the Alexandria database", "space_group": "I4/m", "cell": {"a": 7.181, "c": 4.524}, "sites": [["Sc", "8h", 0.1876, 0.3917, 0], ["Hf", "2a", 0, 0, 0], ["N", "8h", 0.097, 0.7065, 0]]}}, "notes_on_the_results": {"notes": ["Through its 5 N, Sc shares edges with 7 Sc and 1 Hf, and corners with 6 Sc (Sc–N–Sc 94 to 179°) and 3 Hf. Through its 4 N, Hf shares edges with 4 Sc, and corners with 12 Sc.", "No lower state came from starting with parallel spins.", "Its electrons could fill whole bands, but these overlap the next by at least 1.86 eV."]}, "run_times": {"relaxation_and_ground_state": ["The learned potential PET-MAD, first guess at the structure, which DFT may not use (9 atoms): 12 s on 4 vCPUs (Intel Xeon).", "r²SCAN single point, 5 runs (9 atoms): from 11 s (96 k-points, spin-polarised) to 22 s (768 k-points) on 4 vCPUs (AMD EPYC), summing to 72 s.", "r²SCAN relaxation (9 atoms, 320 k-points, 5 steps): 9 s on 16 vCPUs (AMD EPYC).", "r²SCAN single point with band energies (9 atoms, 384 k-points, bands at 282 k-points): 11 s on 16 vCPUs (AMD EPYC).", "r²SCAN single point with density of states (9 atoms, 192 k-points, 1,536-point k-mesh for the density of states): 9 s on 16 vCPUs (AMD EPYC).", "r²SCAN+SOC single point with density of states (9 atoms, 192 k-points, 1,536-point k-mesh for the density of states): 22 s on 16 vCPUs (AMD EPYC).", "Together these used 19 vCPU-minutes."]}}